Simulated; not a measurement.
{"formula": "Y3GaN2", "space_group": "P6_3/mmc", "property": "plasma frequency and Fermi velocity", "method": {"name": "r²SCAN", "program": "The DFT code and BoltzTraP2 26.3.1", "known_error": "In our tests on 28 metals, its plasma frequencies missed the measured ones by 13% in the median and were mostly too high, most of all in the magnets Fe and FeSn, at 1.7 and 2.6 times the measured."}, "notes": ["BoltzTraP2 interpolated the bands from 1260 irreducible k-points. The sums over the Fermi surface are at 300 K, without spin–orbit coupling. The plasma frequency is Drude's, unscreened. All electrons are taken to have one mean free path λ, which isn't calculated. Correlations that make electrons heavier are left out."], "structure": {"cell": {"a": 3.491, "c": 20.504}, "sites": [["Y", "2a", 0, 0, 0], ["Y", "4f", "1/3", "2/3", 0.1339], ["Ga", "2b", 0, 0, 0.25], ["N", "4f", "1/3", "2/3", 0.5705]], "relaxed_in": "r²SCAN", "starting_structure": "a calculated one from the Open Quantum Materials Database"}, "values": {"plasma_frequency_eV": 3.68, "rms_fermi_velocity_1e5_m_per_s": 5.28, "resistivity_times_mean_free_path_1e-16_ohm_m2": 19.9, "lowest_plasma_frequency_eV": 1.14, "highest_plasma_frequency_eV": 4.44, "resistivity_times_mean_free_path_along_best_axis_1e-16_ohm_m2": 13.9, "resistivity_times_mean_free_path_along_worst_axis_1e-16_ohm_m2": 152}, "ground_state": {"method": "r²SCAN", "program": "dft", "energy_above_hull_meV_per_atom": 117, "magnetic_order": "none"}, "notes_on_the_results": {"notes": ["The plasma frequency is 4.44 eV in the ab plane and 1.14 along c, with a root mean square of 3.68. On their own k-mesh, these sums have 0.34 states per eV and atom at the Fermi level.", "The resistivity times λ is 13.9 × 10⁻¹⁶ Ω m² in the ab plane and 152 along c, with a harmonic mean of 19.9."]}, "run_times": {"this_property": ["r²SCAN single point with band energies (12 atoms, 242 k-points, bands at 42 k-points): 17 s on 4 vCPUs (AMD EPYC).", "r²SCAN single point with band energies, 8 runs (12 atoms, 242 k-points): from 10 s (bands at 120 k-points) to 38 s (bands at 1,260 k-points) on 16 vCPUs (AMD EPYC), summing to 2.3 min.", "BoltzTraP2, band interpolation and Boltzmann transport, 5 runs (12 atoms, 4 bands): from 4 s (42 irreducible k-points) to 14 s (1,260 irreducible k-points) on 4 vCPUs, summing to 34 s.", "Together these used 40 vCPU-minutes."]}}